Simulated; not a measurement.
{"formula": "PrPd3S4", "space_group": "Pm-3n", "property": "plasma frequency and Fermi velocity", "method": {"name": "r²SCAN", "program": "Our DFT code and BoltzTraP2 26.3.1", "known_error": "In our tests on 28 metals, its plasma frequencies missed the measured ones by 13% in the median and were mostly too high, most of all in the magnets Fe and FeSn, at 1.7 and 2.6 times the measured."}, "notes": ["BoltzTraP2 interpolated the bands from 40 irreducible k-points. The sums over the Fermi surface are at 300 K, without spin–orbit coupling. The plasma frequency is Drude's, unscreened. All electrons are taken to have one mean free path λ, which isn't calculated. Correlations that make electrons heavier are left out.", "The remaining notes are on the crystal's structure and ground state.", "Pr is calculated as trivalent, with its 4f electrons held in the core, so their moment and levels are left out. Its PAW file is pslibrary's, regenerated with an added f projector that was set by agreement with VASP."], "structure": {"cell": {"a": 6.753}, "sites": [["Pr", "2a", 0, 0, 0], ["Pd", "6c", 0.25, 0, 0.5], ["S", "8e", 0.25, 0.25, 0.25]], "relaxed_in": "r²SCAN", "starting_structure": "a calculated one from the Materials Project"}, "values": {"plasma_frequency_eV": 2.3, "rms_fermi_velocity_1e5_m_per_s": 2.8, "resistivity_times_mean_free_path_1e-16_ohm_m2": 29.9}, "ground_state": {"method": "r²SCAN", "program": "our DFT code", "energy_above_hull_meV_per_atom": 0, "magnetic_order_without_4f_moments": "none"}, "notes_on_the_results": {"notes": ["On their own k-mesh, these sums have 0.50 states per eV and atom at the Fermi level."]}, "run_times": {"this_property": ["Our DFT code, r²SCAN single point with band energies (16 atoms, 128 k-points, bands at 19 k-points): 17 s on 4 vCPUs (AMD EPYC).", "Our DFT code, r²SCAN single point with band energies, 2 runs (16 atoms, 128 k-points): 15 s (bands at 40 k-points) and 26 s (bands at 320 k-points) on 16 vCPUs (AMD EPYC).", "BoltzTraP2, band interpolation and Boltzmann transport, 2 runs (16 atoms, 6 bands): 3 s (19 irreducible k-points) and 3 s (40 irreducible k-points) on 4 vCPUs (Intel Xeon).", "Together these used 12 vCPU-minutes."]}}